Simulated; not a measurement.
{"formula": "Au3Zn4", "space_group": "Immm", "property": "Bader charges", "method": {"name": "r²SCAN, with Bader's analysis of the density", "program": "our DFT code", "known_error": "In our tests on over 100 crystals, our DFT code's and VASP's mean charges of an element differed by 0.01 e in the median, and by about 0.3 e at most, in perchlorates, where our DFT code's match a calculation with all the electrons."}, "notes": ["Sites are numbered by element in the order of the structure's list, and are given only where an element's atoms differ by 0.05 e or more.", "A Bader charge is not an oxidation state: in a salt it's usually smaller, and in an alloy it also counts how the atoms share the space.", "Our own script averages the atoms' charges, and gives any maximum of the density on a bond between two like atoms of a non-metal or metalloid to those atoms.", "Electrons between the atoms, as in an electride, count as an atom's unless the density has a maximum there.", "The values leave out spin–orbit coupling."], "values": {"mean_charges_e": {"Au": -0.69, "Zn": 0.51}, "charges_of_unlike_sites_e": {"Au1": -0.62, "Au2": -0.72, "Zn1": 0.44, "Zn2": 0.59}, "mean_basin_volumes_Å3": {"Au": 20.3, "Zn": 11.9}}, "structure": {"cell": {"a": 3.21, "b": 3.439, "c": 19.661}, "sites": [["Au", "2a", 0, 0, 0], ["Au", "4i", 0, 0, 0.1477], ["Zn", "4i", 0, 0, 0.2852], ["Zn", "4i", 0, 0, 0.4279]], "relaxed_in": "r²SCAN", "starting_structure": "a calculated one from the Alexandria database"}, "ground_state": {"method": "r²SCAN", "program": "our DFT code", "energy_above_hull_meV_per_atom": 17, "magnetic_order": "none"}, "run_times": {"this_property": ["Our DFT code, r²SCAN single point with Bader charges (7 atoms, 880 k-points): 49 s on 16 vCPUs (AMD EPYC)."]}}